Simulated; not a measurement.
{"material": "amorphous SiO₂/largely crystalline HfO₂ with an oxide layer of 75% V and 25% Sr", "family": "dipole layers between amorphous silica and largely crystalline hafnia", "design": {"dopant": "V", "codopant": "Sr", "share": 25}, "added_cations_1e14_per_cm2": {"Sr": 1.81, "V": 5.44}, "method": "Learned potentials made this structure. NEP89 quenched the two films, and PET-MAD relaxed them, and then, with every mass set to 25 u, melted the middle of the stack at 5000 K, held it at 3200 K for 4.5 ps, cooled it to 1400 K in 9 ps and then to 100 K, and relaxed it. r²SCAN at 500 eV (PAW, Γ point, dipole correction) then relaxed it for up to 12 steps, towards 0.12 eV/Å. Atoms tagged 0 stayed where the potentials put them, and those tagged 2 moved as one body. The undoped stacks' and crystalline oxides' values were calculated beforehand in the DFT code, with the same PAW files. A threshold shift is the vacuum step of a blank, which is the same stack with a layer of HfO₂, less this stack's.", "check_against_measurements": "This method missed its check: for six elements, differences between mean shifts were 0.32 V off, where 0.25 was allowed and predicting no change gives 0.44. That supports a large change's direction, and not its size. The other quantities are unchecked. Measured with Sr alone, in other stacks: the most negative of five caps of unknown dose (Kirsch et al., Applied Physics Letters, 2008), whose shifts were 0.25 to 0.6 V in size (Sivasubramani et al., VLSI Symposium 2007). No measured shift was compared for V.", "limits": "There is no silicon channel, gate metal or fixed charge, and the layer was put at the interface by hand. The potentials have no explicit long-range electrostatics. PET-MAD's energies favour large dipoles more than r²SCAN's do, so it probably exaggerates differences between layers. The slab's free faces can set its gap. The melt's height is fixed by an assumed volume for each oxide, which the added thickness mostly repeats.", "note": "This is one small glass. Its step scatters from glass to glass by 0.6 to 1.2 V, depending on the layer, so only the mean of many is a prediction. A state's shares are as the DFT code divides it among the atoms, and another division would give other shares.", "zero_of_the_shifts": "The blank only adds HfO₂ to HfO₂, which should shift nothing, yet its vacuum step lies 0.26 ± 0.05 V from that of the stack with no layer, for an unknown cause. So the zero of these shifts is unsure by about that much, and those from the blank were mostly more negative than the measured ones.", "threshold_shift_of_all_cells_V": {"mean": -0.378, "standard_error": 0.071, "cells": 126, "mean_from_the_stack_with_no_layer": -0.111}, "r2SCAN": {"vacuum_step_hafnia_less_silica_eV": -1.227, "slab_gap_eV": 2.05, "highest_filled_state_shares": {"O": 0.94, "Si": 0.0, "Hf": 0.06, "Sr": 0.0, "V": 0.0}, "lowest_empty_state_shares": {"O": 0.28, "Si": 0.01, "Hf": 0.0, "Sr": 0.0, "V": 0.71}, "threshold_shift_V": -0.418, "largest_force_left_eV_per_angstrom": 0.215, "dopants": {"Sr": {"effective_coordination_number": 5.82, "oxygen_bond_angstrom": 2.589, "share_of_its_oxygens_on_Si": 0.3, "share_of_its_oxygens_on_Hf": 0.3}, "V": {"effective_coordination_number": 3.84, "oxygen_bond_angstrom": 1.717, "share_of_its_oxygens_on_Si": 0.23, "share_of_its_oxygens_on_Hf": 0.5}}, "Si_O_Si_bridges": 45, "oxygens_on_one_Si": 6, "O_O_bonds": 0}, "structure_from_the_learned_potentials": {"cell_angstrom": [10.5, 10.5, 30.0], "elements": "O O O O O O Si Si Si O O O Si O Si Si Si Si O O O O O Si O O O Si O O Si O O O Si O O O Si O O Si O O O O O Si Si O Si O O O O O Si O O Si O Si O Si Si Si O O Si O O O O Hf Hf O Hf Hf O O Hf O O O Hf O O O O O O O Hf O Hf O O O O O Hf Hf O O O Hf Hf Hf O Hf O Hf O O O Hf O Hf O O O O O Hf O O O O O Hf O O Hf O Hf O O O Hf O O Hf Hf O O Sr O Sr O O V O V V O O O V O O O O O O V O O O V", "tags": "1100110000001101000110000111010110110110110000010000101110000101010101111222211212222121212221212122212221121111211212122121111222121111111122121111111111111111111111111", "positions_angstrom": [[1.944, 6.747, 13.071], [3.321, 5.79, 10.913], [2.245, 6.961, 6.05], [9.739, 0.756, 5.263], [0.634, 1.516, 11.105], [6.937, 10.083, 10.353], [4.377, 3.445, 6.831], [8.325, 4.834, 6.611], [2.793, 5.748, 6.978], [3.972, 4.904, 6.199], [1.731, 2.239, 8.901], [9.006, 8.667, 5.591], [3.545, 9.625, 11.013], [4.573, 9.623, 12.273], [6.05, 4.673, 8.839], [7.877, 0.142, 11.577], [5.438, 9.182, 6.667], [8.047, 7.608, 6.388], [8.058, 1.578, 7.034], [2.897, 2.92, 11.306], [3.732, 8.194, 10.257], [2.16, 9.079, 7.8], [0.265, 2.458, 6.84], [9.608, 6.411, 8.622], [4.755, 3.789, 8.391], [6.856, 3.734, 9.855], [4.516, 7.087, 12.926], [0.51, 10.428, 11.13], [3.973, 8.956, 5.992], [8.262, 6.793, 14.936], [6.451, 1.424, 6.911], [7.579, 1.718, 11.56], [3.561, 4.63, 13.229], [10.213, 9.863, 7.47], [9.656, 4.88, 11.335], [0.438, 3.997, 10.761], [1.187, 9.284, 5.392], [5.541, 6.08, 9.521], [3.928, 3.118, 12.604], [9.506, 5.06, 7.724], [9.362, 5.983, 10.159], [3.286, 6.066, 12.512], [5.422, 9.258, 8.31], [1.712, 4.614, 7.45], [3.032, 2.526, 6.717], [6.487, 8.022, 6.261], [5.645, 2.652, 6.199], [4.016, 6.675, 9.737], [9.346, 2.083, 6.173], [3.34, 6.514, 8.29], [2.411, 8.58, 6.264], [6.914, 4.845, 7.458], [7.383, 9.996, 13.014], [8.411, 7.38, 7.997], [0.398, 9.511, 9.844], [9.461, 10.268, 11.664], [1.489, 2.74, 10.497], [0.404, 7.352, 8.393], [8.251, 6.157, 5.674], [1.647, 2.975, 7.472], [6.047, 0.08, 6.108], [4.325, 8.59, 13.472], [5.942, 1.275, 8.444], [7.002, 3.221, 11.381], [10.173, 9.781, 5.849], [5.681, 10.468, 9.352], [8.738, 3.546, 5.69], [4.254, 0.25, 10.09], [0.667, 8.96, 8.414], [5.518, 3.27, 12.084], [2.046, 9.958, 11.58], [3.666, 2.159, 13.846], [8.933, 6.872, 20.944], [2.03, 4.434, 23.205], [9.027, 4.428, 23.211], [0.278, 0.293, 22.913], [0.283, 7.018, 24.306], [7.316, 8.162, 20.566], [9.706, 1.37, 17.484], [7.281, 5.544, 22.926], [0.436, 7.361, 17.411], [7.281, 0.294, 22.92], [5.532, 5.874, 24.737], [0.262, 3.015, 22.722], [3.779, 1.765, 24.306], [9.066, 9.318, 20.731], [2.028, 0.625, 24.723], [1.846, 0.727, 17.783], [5.527, 3.062, 24.69], [7.04, 9.443, 18.945], [2.038, 8.318, 24.669], [3.797, 8.267, 22.718], [0.274, 1.766, 24.305], [8.855, 4.16, 20.997], [3.788, 7.02, 24.305], [1.397, 8.635, 16.084], [9.034, 8.315, 24.683], [6.965, 1.302, 17.844], [2.034, 5.878, 24.729], [2.022, 3.065, 24.672], [5.533, 9.68, 23.201], [0.324, 7.884, 20.654], [9.03, 0.62, 24.731], [3.782, 0.294, 22.911], [5.538, 8.316, 24.681], [5.398, 0.088, 19.146], [7.765, 7.334, 16.864], [5.533, 4.429, 23.214], [5.938, 6.394, 17.011], [3.867, 3.06, 20.65], [5.157, 6.886, 20.083], [7.258, 2.932, 20.617], [5.524, 0.62, 24.729], [0.202, 6.249, 19.352], [9.203, 6.035, 17.379], [7.277, 1.766, 24.313], [5.552, 9.412, 21.038], [9.029, 9.679, 23.204], [10.132, 8.288, 13.665], [9.036, 5.872, 24.735], [3.787, 3.016, 22.724], [2.858, 8.998, 14.026], [3.785, 5.542, 22.921], [1.946, 5.156, 19.327], [7.2, 4.203, 18.972], [5.448, 1.762, 20.186], [5.534, 4.167, 21.111], [9.02, 3.063, 24.689], [7.275, 3.013, 22.728], [2.031, 9.684, 23.198], [7.373, 6.803, 19.02], [0.279, 5.541, 22.92], [3.743, 8.158, 20.629], [2.207, 4.128, 21.079], [8.837, 5.473, 19.458], [8.169, 1.301, 20.141], [2.225, 6.838, 20.604], [0.904, 3.484, 18.577], [5.641, 5.477, 18.699], [3.864, 4.365, 18.962], [0.277, 8.265, 22.72], [7.285, 7.02, 24.312], [8.905, 0.018, 18.867], [7.287, 8.264, 22.723], [6.377, 1.148, 15.069], [3.179, 4.379, 15.801], [9.974, 5.675, 12.704], [2.696, 0.482, 15.411], [9.188, 8.623, 17.706], [1.315, 2.579, 16.026], [5.853, 1.782, 16.687], [3.71, 9.484, 19.116], [0.751, 2.11, 17.531], [6.744, 10.012, 14.616], [2.799, 1.324, 20.163], [8.299, 4.105, 11.823], [0.28, 0.62, 19.795], [1.817, 0.074, 19.549], [7.627, 9.308, 15.789], [2.031, 6.061, 17.566], [5.387, 3.378, 16.715], [4.561, 0.788, 17.231], [3.242, 6.775, 15.364], [5.316, 9.01, 14.691], [9.755, 6.781, 14.072], [1.958, 9.411, 21.098], [0.951, 8.739, 18.921], [0.482, 6.432, 15.327], [1.968, 7.565, 14.787]]}, "structure_after_r2SCAN": {"cell_angstrom": [10.5, 10.5, 30.0], "elements": "O O O O O O Si Si Si O O O Si O Si Si Si Si O O O O O Si O O O Si O O Si O O O Si O O O Si O O Si O O O O O Si Si O Si O O O O O Si O O Si O Si O Si Si Si O O Si O O O O Hf Hf O Hf Hf O O Hf O O O Hf O O O O O O O Hf O Hf O O O O O Hf Hf O O O Hf Hf Hf O Hf O Hf O O O Hf O Hf O O O O O Hf O O O O O Hf O O Hf O Hf O O O Hf O O Hf Hf O O Sr O Sr O O V O V V O O O V O O O O O O V O O O V", "tags": "1100110000001101000110000111010110110110110000010000101110000101010101111222211212222121212221212122212221121111211212122121111222121111111122121111111111111111111111111", "positions_angstrom": [[2.132, 6.633, 13.213], [3.33, 5.758, 10.912], [2.245, 6.961, 6.05], [9.739, 0.756, 5.263], [0.751, 1.484, 11.156], [6.995, 10.054, 10.297], [4.377, 3.445, 6.831], [8.325, 4.834, 6.611], [2.793, 5.748, 6.978], [3.972, 4.904, 6.199], [1.731, 2.239, 8.901], [9.006, 8.667, 5.591], [3.598, 9.589, 11.034], [4.666, 9.576, 12.259], [6.05, 4.673, 8.839], [7.954, 0.068, 11.53], [5.438, 9.182, 6.667], [8.047, 7.608, 6.388], [8.058, 1.578, 7.034], [2.996, 2.85, 11.316], [3.756, 8.17, 10.262], [2.16, 9.079, 7.8], [0.265, 2.458, 6.84], [9.608, 6.411, 8.622], [4.755, 3.789, 8.391], [6.897, 3.729, 9.828], [4.685, 7.013, 12.825], [0.598, 10.401, 11.158], [3.973, 8.956, 5.992], [8.68, 6.318, 14.987], [6.451, 1.424, 6.911], [7.673, 1.65, 11.524], [3.753, 4.544, 13.2], [10.213, 9.863, 7.47], [9.768, 4.822, 11.292], [0.536, 3.956, 10.698], [1.187, 9.284, 5.392], [5.548, 6.071, 9.527], [4.07, 3.023, 12.586], [9.506, 5.06, 7.724], [9.424, 5.961, 10.162], [3.426, 5.982, 12.519], [5.422, 9.258, 8.31], [1.712, 4.614, 7.45], [3.032, 2.526, 6.717], [6.487, 8.022, 6.261], [5.645, 2.652, 6.199], [4.02, 6.654, 9.738], [9.346, 2.083, 6.173], [3.34, 6.514, 8.29], [2.411, 8.58, 6.264], [6.914, 4.845, 7.458], [7.486, 9.79, 12.908], [8.411, 7.38, 7.997], [0.491, 9.54, 9.838], [9.544, 10.237, 11.655], [1.582, 2.7, 10.505], [0.404, 7.352, 8.393], [8.251, 6.157, 5.674], [1.647, 2.975, 7.472], [6.047, 0.08, 6.108], [4.524, 8.5, 13.429], [5.942, 1.275, 8.444], [7.109, 3.159, 11.328], [10.173, 9.781, 5.849], [5.705, 10.46, 9.349], [8.738, 3.546, 5.69], [4.29, 0.231, 10.115], [0.667, 8.96, 8.414], [5.642, 3.184, 12.047], [2.106, 9.886, 11.638], [3.879, 2.077, 13.855], [9.503, 6.511, 21.013], [2.622, 4.093, 23.285], [9.619, 4.087, 23.291], [0.87, -0.048, 22.994], [0.875, 6.677, 24.387], [7.833, 7.763, 20.647], [10.309, 0.947, 17.64], [7.873, 5.202, 23.006], [0.877, 7.047, 17.493], [7.873, -0.047, 23.0], [6.124, 5.533, 24.818], [0.854, 2.674, 22.802], [4.371, 1.424, 24.386], [9.645, 8.967, 20.909], [2.62, 0.284, 24.804], [2.464, 0.592, 18.043], [6.119, 2.721, 24.771], [7.684, 9.065, 19.039], [2.63, 7.977, 24.75], [4.389, 7.926, 22.798], [0.866, 1.425, 24.386], [9.436, 3.787, 21.073], [4.38, 6.679, 24.386], [1.957, 8.402, 16.33], [9.626, 7.974, 24.764], [7.437, 1.096, 17.917], [2.626, 5.537, 24.81], [2.613, 2.723, 24.752], [6.125, 9.338, 23.282], [0.844, 7.571, 20.76], [9.622, 0.279, 24.811], [4.374, -0.047, 22.992], [6.13, 7.975, 24.761], [6.086, -0.201, 19.207], [8.236, 6.91, 16.895], [6.125, 4.088, 23.294], [6.425, 5.997, 17.157], [4.47, 2.813, 20.748], [5.819, 6.632, 20.231], [7.878, 2.516, 20.673], [6.116, 0.278, 24.809], [0.755, 6.004, 19.407], [9.735, 5.665, 17.428], [7.869, 1.425, 24.393], [6.165, 9.119, 21.121], [9.621, 9.338, 23.284], [10.165, 8.124, 13.694], [9.628, 5.531, 24.815], [4.379, 2.674, 22.805], [3.083, 8.859, 14.088], [4.377, 5.201, 23.001], [2.498, 4.878, 19.369], [7.792, 3.811, 19.039], [6.0, 1.466, 20.252], [6.153, 3.881, 21.162], [9.612, 2.722, 24.769], [7.867, 2.672, 22.808], [2.623, 9.343, 23.278], [7.971, 6.404, 19.098], [0.871, 5.199, 23.0], [4.353, 7.911, 20.705], [2.802, 3.886, 21.147], [9.446, 5.074, 19.523], [8.711, 0.874, 20.105], [2.836, 6.605, 20.512], [1.222, 3.282, 18.785], [6.239, 5.117, 18.878], [4.413, 4.089, 19.042], [0.869, 7.924, 22.801], [7.877, 6.679, 24.393], [9.684, -0.528, 19.012], [7.879, 7.923, 22.803], [6.901, 0.846, 15.11], [3.7, 4.166, 15.807], [10.21, 5.531, 12.667], [3.154, 0.302, 15.584], [9.636, 8.272, 17.58], [1.817, 2.364, 16.275], [6.342, 1.469, 16.73], [4.312, 9.279, 19.25], [1.242, 1.865, 17.76], [7.086, 9.715, 14.591], [3.358, 1.082, 20.481], [8.415, 4.038, 11.768], [0.872, 0.466, 20.052], [2.396, -0.093, 19.786], [7.921, 8.809, 15.67], [2.491, 5.71, 17.559], [5.774, 3.033, 16.732], [5.128, 0.382, 17.274], [3.731, 6.596, 15.363], [5.545, 8.898, 14.632], [10.116, 6.577, 14.086], [2.532, 9.099, 21.163], [1.112, 8.632, 19.051], [0.862, 6.37, 15.4], [2.397, 7.396, 14.954]]}, "run_times": ["melt and quench of 2 cells with the learned potential PET-MAD, 64 runs (169 atoms): 2,301 to 7,429 s each on 4 vCPUs (AMD EPYC, Intel Xeon).", "r²SCAN relaxation, 128 runs (169 atoms): 111 to 795 s each on 16 vCPUs (AMD EPYC, Intel Xeon).", "HSE06 single point, 4 runs (169 atoms): 723 to 1,147 s each on 16 vCPUs (AMD EPYC, Intel Xeon)."]}